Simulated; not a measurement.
{"formula": "GeAsSe", "space_group": "Pnna", "property": "a dopant's or impurity's charge states, levels and formation energy", "of": {"defect": "interstitial Zn"}, "series": ["Guests between the atoms in GeAsSe (Pnna)", "Zn between the atoms in different crystals"], "results": {"r²SCAN+rVV10": {"method": {"name": "r²SCAN+rVV10 supercell at one k-point, searched from several starting structures in PBEsol, corrected for its size, and set against HSE06's band edges", "program": "VASP 6.6.1 for the supercells and the alignment of the band edges, and our DFT code for the host's permittivities, gap in HSE06 and competing phases, with our own scripts for the search, the relaxations and the size correction", "known_error": "As it's run here, against 10 measured levels of interstitials (all in Si or Ge), this method was 0.08 eV off on average, or 7% of the gap (18% at worst), where guessing mid-gap is 27% off. Any that it didn't find in the gap (2) count as at its edge. That passed our mark. The tests of the method as it's run here weren't blind: the calculation, and our rules for which values count, were refined after results on those cases had been seen, though nothing was fitted to them. Formation energies were checked only for 8 interstitial 3d metals in Si, and were 0.43 eV (16%) from measured ones on average, and mostly too low.", "formation_energies": "They are VASP's, and aren't shifted to our DFT code's, since no repeat in that code gave one. Only one of the host's elements is set by our DFT code's formation energy of the host. VASP's PAW files here are lighter, and on 247 binary compounds such files' formation energies differed from our DFT code's by 2% on average, but by up to 0.6 eV an ion in oxides."}, "values": {"stable_charges": null, "transition_levels": null, "formation_energy_with_fermi_level_at_valence_band_top_eV": null, "formation_energy_with_fermi_level_in_mid_gap_eV": null}}, "HSE06": {"method": {"name": "HSE06 supercell at one k-point, with the atoms relaxed from where r²SCAN+rVV10 left them after a search in PBEsol, and corrected for its size", "program": "Our DFT code, after the semilocal runs in VASP 6.6.1, with our own scripts for the search, the relaxations and the size correction", "known_error": "As it's run here, against 9 measured levels of interstitials (all in Si or Ge), this method was 0.13 eV off on average, or 12% of the gap (28% at worst), where guessing mid-gap is 26% off. Any that it didn't find in the gap (2) count as at its edge. That missed our pass mark, since it lacked over a fifth of the levels. It gave no value for 1 more. The tests of the method as it's run here weren't blind: the calculation, and our rules for which values count, were refined after results on those cases had been seen, though nothing was fitted to them."}, "values": {"stable_charges": null, "transition_levels": null}}, "DD-RSH-CAM": {"method": {"name": "DD-RSH-CAM supercell at one k-point, with the atoms relaxed from where r²SCAN+rVV10 left them after a search in PBEsol, and corrected for its size", "program": "Our DFT code, after the semilocal runs in VASP 6.6.1, with our own scripts for the search, the relaxations and the size correction", "known_error": "As it's run here, against 9 measured levels of interstitials (all in Si or Ge), this method was 0.23 eV off on average, or 20% of the gap (54% at worst), and mostly too high, where guessing mid-gap is 26% off. Any that it didn't find in the gap (2) count as at its edge. That missed our pass mark, since it lacked over a fifth of the levels. It gave no value for 1 more. The tests of the method as it's run here weren't blind: the calculation, and our rules for which values count, were refined after results on those cases had been seen, though nothing was fitted to them."}, "values": {"stable_charges": null, "transition_levels": null}}}, "explaining_quantities": {"about": "These are for the first supercell, and the charges that came out stable, except those whose energy is only an estimate. Each functional relaxes from the last one's structure, and stops once it's predicted to gain under 8 meV more (16 in r²SCAN, after its first step), so distances may be a few hundredths of an Å off its own minimum, or still the last one's. One k-point can split bonds that should be equal, by as much as 6% for a soft centre in a narrow gap, and so a splitting of that size doesn't show a real distortion. A guest's move off its site may be false too. Orbitals are Kohn–Sham ones at the supercell's one k-point, which misses the band edges, and count from that functional's own valence-band top with no correction for the cell's charge, so they aren't transition levels. The nearest atoms needn't all be bonded.", "host_band_edges_on_r²SCAN+rVV10's_structure_with_the_mean_potentials_aligned": {"r²SCAN+rVV10": {"valence_band_top_eV": 0.0, "conduction_band_bottom_eV": 1.8}, "HSE06": {"valence_band_top_eV": -0.23, "conduction_band_bottom_eV": 2.04}}, "r²SCAN+rVV10": {"moments_and_shares": "within VASP's atomic spheres", "by_charge": {"+2": {"is_settled": false, "nearest_atoms_Å": {"Se": [2.42, 2.44, 2.53, 2.55]}, "largest_move_of_a_host_atom_Å": 0.27, "the_cell's_moment_μB": 0, "highest_filled_orbital": {"eV": -0.1, "percent_on_the_guest": 0}, "lowest_empty_orbital": {"eV": 1.8, "percent_on_the_guest": 6}}, "0": {"is_settled": false, "nearest_atoms_Å": {"Se": [2.45, 2.45, 2.46, 2.61]}, "largest_move_of_a_host_atom_Å": 0.4, "the_cell's_moment_μB": 0, "highest_filled_orbital": {"eV": 1.09, "percent_on_the_guest": 1}, "lowest_empty_orbital": {"eV": 1.77, "percent_on_the_guest": 1}}, "-2": {"is_settled": false, "nearest_atoms_Å": {"As": [2.51, 2.61, 2.82, 3.13], "Se": [2.52], "Ge": [2.97]}, "largest_move_of_a_host_atom_Å": 0.52, "the_cell's_moment_μB": 0, "highest_filled_orbital": {"eV": 1.25, "percent_on_the_guest": 3}, "lowest_empty_orbital": {"eV": 1.74, "percent_on_the_guest": 4}}}}, "HSE06": {"moments_and_shares": "Hirshfeld's and Voronoi's, in our DFT code", "by_charge": {"+2": {"is_settled": false, "nearest_atoms_Å": {"Se": [2.44, 2.45, 2.54, 2.55]}, "largest_move_of_a_host_atom_Å": 0.28, "the_cell's_moment_μB": 0, "highest_filled_orbital": {"eV": -0.15, "percent_on_the_guest": 0}, "lowest_empty_orbital": {"eV": 2.3, "percent_on_the_guest": 5}}, "0": {"is_settled": false, "nearest_atoms_Å": {"Se": [2.45, 2.45, 2.46, 2.61]}, "largest_move_of_a_host_atom_Å": 0.4, "the_cell's_moment_μB": 0, "highest_filled_orbital": {"percent_on_the_guest": 1}, "lowest_empty_orbital": {"eV": 2.25, "percent_on_the_guest": 1}}, "-2": {"is_settled": false, "nearest_atoms_Å": {"Se": [2.55], "As": [2.56, 2.64, 2.85, 3.14], "Ge": [2.96]}, "largest_move_of_a_host_atom_Å": 0.57, "the_cell's_moment_μB": 0, "highest_filled_orbital": {"eV": 1.38, "percent_on_the_guest": 5}, "lowest_empty_orbital": {"eV": 2.22, "percent_on_the_guest": 5}}}}, "DD-RSH-CAM": {"moments_and_shares": "Hirshfeld's and Voronoi's, in our DFT code", "by_charge": {"+2": {"is_settled": false, "nearest_atoms_Å": {"Se": [2.46, 2.46, 2.56, 2.56]}, "largest_move_of_a_host_atom_Å": 0.29, "the_cell's_moment_μB": 0, "highest_filled_orbital": {"eV": -0.17, "percent_on_the_guest": 0}, "lowest_empty_orbital": {"eV": 2.47, "percent_on_the_guest": 4}}, "0": {"is_settled": false, "nearest_atoms_Å": {"Se": [2.47, 2.48, 2.48, 2.62]}, "largest_move_of_a_host_atom_Å": 0.39, "the_cell's_moment_μB": 0, "highest_filled_orbital": {"eV": 1.21, "percent_on_the_guest": 1}, "lowest_empty_orbital": {"eV": 2.41, "percent_on_the_guest": 1}}, "-2": {"is_settled": false, "nearest_atoms_Å": {"Se": [2.57], "As": [2.58, 2.66, 2.87, 3.15], "Ge": [2.98]}, "largest_move_of_a_host_atom_Å": 0.6, "the_cell's_moment_μB": 0, "highest_filled_orbital": {"eV": 1.39, "percent_on_the_guest": 6}, "lowest_empty_orbital": {"eV": 2.39, "percent_on_the_guest": 5}}}}}, "structure": {"host": {"relaxed_in": "r²SCAN+rVV10", "relaxed_by": "our DFT code", "cell": {"a": 5.086, "b": 10.189, "c": 11.909}, "sites": [["Ge", "4c", 0.25, 0, 0.2344], ["Ge", "4d", 0.7054, 0.25, 0.25], ["As", "8e", 0.0785, 0.5855, 0.8689], ["Se", "8e", 0.0714, 0.6565, 0.3899]], "starting_structure": "a measured one from the Crystallography Open Database"}, "defect_in_r²SCAN+rVV10": {"supercell_vectors_Å": [[10.172, 0.0, 0.0], [0.0, 10.189, 0.0], [0.0, 0.0, 11.909]], "the_16_nearest_atoms_from_the_guest_by_charge_Å": {"+2, not settled": [["Se", -1.56, 1.53, 1.05], ["Se", 1.61, -1.52, 1.01], ["Se", -0.7, -1.63, -1.8], ["Se", 0.71, 1.67, -1.78], ["Ge", 0.02, 0.02, -3.38], ["Ge", -2.55, -0.07, 2.58], ["Ge", 2.59, 0.04, 2.57], ["Ge", 0.19, -2.6, 2.71], ["Ge", -0.13, 2.57, 2.77], ["Se", -3.36, -1.63, 1.0], ["Se", 3.44, 1.6, 1.02], ["As", -0.87, -0.93, 4.17], ["As", 0.89, 0.85, 4.18], ["As", 0.92, 4.2, 1.26], ["As", -0.83, -4.27, 1.23], ["Se", -4.14, 1.59, -1.61]], "0, not settled": [["Se", -0.58, -1.56, -1.79], ["Se", -1.58, 1.52, 1.09], ["Se", 1.66, -1.47, 1.07], ["Se", 0.8, 1.71, -1.8], ["Ge", 0.07, 0.08, -3.41], ["Ge", 2.62, 0.13, 2.61], ["Ge", -2.56, -0.03, 2.72], ["Ge", 0.23, -2.58, 2.73], ["Ge", -0.14, 2.6, 2.75], ["Se", -3.36, -1.49, 1.03], ["Se", 3.33, 1.66, 0.99], ["As", -0.81, -0.91, 4.2], ["As", 0.9, 0.93, 4.21], ["As", -0.71, -4.21, 1.15], ["As", 0.96, 4.18, 1.23], ["Se", -4.04, 1.57, -1.68]], "-2, not settled": [["As", 0.52, 0.8, -2.32], ["Se", 0.67, -2.27, 0.87], ["As", -2.33, 0.97, 0.66], ["As", 1.14, 2.39, 0.97], ["Ge", -0.7, 1.63, 2.38], ["As", 2.87, 0.66, 1.06], ["Ge", 1.81, -0.98, 2.55], ["Se", -2.05, -1.79, -2.0], ["As", -1.21, 2.5, -2.05], ["Ge", -0.65, -0.85, -3.68], ["Ge", -3.03, -1.03, 2.12], ["Se", 0.14, -0.01, 3.93], ["Se", 2.99, -1.76, -2.0], ["Ge", -0.54, -3.59, 2.51], ["Ge", 2.18, 1.81, -3.9], ["Ge", -2.92, 1.71, -3.64]]}}}, "notes": {"on all the methods": ["Charges from +2 to −2 were calculated, in a supercell of 48 atoms whose images lie 10.2 Å apart. There, at one mean-value k-point, away from Γ, VASP relaxed 31 defect structures with PBEsol, and then, with r²SCAN+rVV10, the best at each charge that the defect held. A relaxation stops, often at its first step in the second functional, once it is predicted to gain under 4 meV more in the first or 8 meV in the second (16 after its first step), and that gain is counted. One that runs out of steps may have up to 50 meV left. The size correction (after Kumagai and Oba) uses a static permittivity of 7.4 to 12.9 by axis.", "At a charge of −1 and −2 at least one starting structure didn't settle, or moved atoms too far out for this cell, and is left out.", "Only its likeliest places were calculated, so a lower one may have been missed.", "A guest that takes a host atom's site, and leaves that atom between the others, can count as this defect too, but the search often misses such forms. The values aren't compared with those of the two as separate defects, which may cost less.", "Only the nearest neighbours are listed, so longer bonds may be left out.", "Every value leaves out spin–orbit coupling, which in r²SCAN+rVV10 narrows the host's gap by 0.02 eV (1%).", "The host was relaxed with its symmetry kept. On a coarser k-mesh that both codes took, VASP's gap with the supercell's PAW files differs from our DFT code's in HSE06 by −0.019 eV (−0.8%), and in DD-RSH-CAM by −0.036 eV (−1.5%).", "DD-RSH-CAM's share of exact exchange comes from the electronic permittivity in r²SCAN, and wasn't made self-consistent. Fitted to the screening in the random-phase approximation on r²SCAN's bands, its inverse range is 1.19 Å⁻¹.", "The search can miss a lower structure. In the quickest 59 settled defects of a random sample, twelve further random starting structures at each charge that they held lowered the least energy at some Fermi level by over 0.1 eV in 8, in r²SCAN's first supercell, and by up to 1.3 eV (26% of that gap). This record's search had no such random structures.", "To scale any error here, 0.1 eV is 4.4% of this crystal's gap in HSE06. The tests and other runs of ours that the methods' notes cite mostly used earlier builds of the programs."], "on r²SCAN+rVV10": ["The band edges are HSE06's, by our DFT code, 2.3 eV apart, with the top placed by VASP. Aligned by the mean electrostatic potential, HSE06's valence-band top lies 0.23 eV below r²SCAN+rVV10's, and its conduction-band bottom 0.24 eV above r²SCAN+rVV10's, whose gap is 1.80 eV with the supercell's settings. Unless it is said below, a deep level stays put while those edges move, so its depth changes by that edge's shift.", "The defect's levels aren't settled, since at a charge of −1 and −2 a rearrangement reached the far half of the cell. Started from the same rearrangement, the perfect supercell gains nothing that matters in PBEsol, so the rearrangement is the defect's own, and reaches too far for this cell.", "The study goes on without counting those runs of the defect, so none of the numbers below is settled. That leaves no calculated state at a charge of −1, though one there may be stable. It may lie far lower, so any formation energy below may be far too high, and any charge beyond those that were calculated is a guess. As the Fermi level rises through the gap, the defect's charge goes from +2 to 0, then −2. (+2/0) lies 1.63 eV above the valence-band top and 0.64 eV below the conduction-band bottom. It takes more than one electron at once, and there the charge +1 lies 0.30 eV higher. But the electron at +1 is taken to move with the conduction-band bottom, and those at 0 aren't, in much the same structure, so a negative U isn't shown. (0/−2) isn't settled: at a charge of −1, a state that holds its hole may be missing. Whatever that state's energy, the charges 0 and −2 cross 2.13 eV above the valence-band top and 0.14 eV below the conduction-band bottom. The charge of 0 may not be stable at all, since the state at a charge of −1 may lie lower.", "At a charge of +2, it has 4 Se at 2.42 to 2.55 Å. At a charge of 0, it has 4 Se at 2.45 to 2.61 Å. At a charge of −2, it has 3 As at 2.51 to 2.82 Å, 1 Se at 2.52 Å and 1 Ge at 2.97 Å.", "Formation energy, not settled: 1.57 eV with the Fermi level in mid-gap (−0.70 eV at the valence-band top and 2.28 eV at the conduction-band bottom), under the conditions of growth that favour the defect most, with a chemical potential, counted from the element at 0 K, of −1.16 eV for Zn, in equilibrium with solid GeAs from the Materials Project and solid ZnSe from the Materials Project. Where the energy is below zero, the defect would form until it had moved the Fermi level.", "At a charge of 0 the defect can capture a hole from the valence-band top, which frees 1.33 eV. Its luminescence isn't settled, since its levels aren't, so these numbers are only for information. The atoms then move, by 6.3 amu^½ Å in mass-weighted distance, and give 0.34 eV to phonons, so the emission peaks at 0.99 eV. Of that relaxation, 0.03 eV is the correction for the cell's size, mostly for the ions' polarisation beyond it. The motion and its forces are only those within the cell. By the forces that set off that motion, the phonons' mean energy is 15 meV, and so the Huang–Rhys factor is 23. That makes the band 0.17 eV wide at half its height in the cold, and 0.31 eV at 300 K. The two states' parabolas cross 0.73 eV up, which is the classical barrier to capture without light. Any error in HSE06's gap passes into these energies. This capture is at the level (+1/0), 1.33 eV above the valence-band top and 0.94 eV below the conduction-band bottom. That isn't among the levels above, since the state at a charge of +1 misses being stable by 0.30 eV where it comes nearest. In that state, with one unpaired electron and 44% of the atoms' spin on two Ge and two As, it has 4 Se at 2.43 to 2.57 Å.", "These further numbers aren't settled. States at a charge of −1 and −2 aren't counted, since a rearrangement reached the far half of the cell. If they are counted, then by r²SCAN+rVV10's own states, at +2, +1, 0, −1 and −2, the metastable (−1/−2) lies 0.40 eV below the conduction-band bottom, (0/−2) lies 0.38 eV below the conduction-band bottom and the uncounted state at a charge of −1 misses being stable by 0.02 eV.", "The chemical potentials rest on energies at 0 K in r²SCAN+rVV10, by our DFT code, of the elements, the host and any competing phases, each relaxed within its symmetry and searched for lower magnetic states in small cells. Those phases were picked from lists of known and predicted crystals by earlier calculations and learned potentials' estimates, so one may have been missed. Unmeasured cells that seem to be only the host with a little of the guest weren't counted."], "on HSE06": ["The defect's levels aren't settled, since at a charge of −1 and −2 a rearrangement reached the far half of the cell. Started from the same rearrangement, the perfect supercell gains nothing that matters in PBEsol, so the rearrangement is the defect's own, and reaches too far for this cell. The study goes on without counting those runs of the defect, so none of the numbers below is settled. That leaves no calculated state at a charge of −1, though one there may be stable. It may lie far lower, so any formation energy below may be far too high, and any charge beyond those that were calculated is a guess.", "Our DFT code then relaxed the perfect cell and six of the defect's structures in HSE06, on the same lattice but without dispersion forces. The perfect cell's atoms moved by up to 0.03 Å, which gained 0.04 eV, and the defect's structures were given the same moves beforehand. The valence-band top and the gap of 2.29 eV are HSE06's by our DFT code for the crystal's own cell, whose atoms were relaxed likewise, but on a k-mesh and with its symmetry kept. That widened the gap by 0.02 eV.", "At each structure's end our DFT code searched for a lower electronic state, with the net spin free. The atoms were held in that search, so it can miss a state that is lower only once they have moved. For the states that count it found none more than 0.03 eV lower.", "As the Fermi level rises through the gap, the defect's charge goes from +2 to 0, then −2. (+2/0) lies 1.72 eV above the valence-band top and 0.57 eV below the conduction-band bottom. It takes more than one electron at once (negative U), and there the charge +1 lies 0.10 eV higher. (0/−2) isn't settled: at a charge of −1, a state that holds its hole may be missing. Whatever that state's energy, the charges 0 and −2 cross 2.25 eV above the valence-band top and 0.04 eV below the conduction-band bottom. The charge of 0 may not be stable at all, since the state at a charge of −1 may lie lower.", "Counting from the valence-band top, the study from r²SCAN+rVV10's energies, in HSE06's gap of 2.27 eV on r²SCAN's structure, has (+2/0) at 1.63 eV; (0/−2) unsettled at 2.13 eV.", "At a charge of +2, it has 4 Se at 2.44 to 2.55 Å. At a charge of 0, it has 4 Se at 2.45 to 2.61 Å. At a charge of −2, it has 1 Se at 2.55 Å, 3 As at 2.56 to 2.85 Å and 1 Ge at 2.96 Å.", "The defect's own relaxation in HSE06 gained 0.03 eV at +2, 0.03 eV at +1, 0.03 eV at 0 and 0.04 eV at −2.", "At a charge of 0 the defect can capture a hole from the valence-band top, which frees 1.62 eV. Its luminescence isn't settled, since its levels aren't, so these numbers are only for information. The atoms then move, by 6.6 amu^½ Å in mass-weighted distance, and give 0.37 eV to phonons, so the emission peaks at 1.25 eV. Of that relaxation, 0.03 eV is the correction for the cell's size, mostly for the ions' polarisation beyond it. The motion and its forces are only those within the cell. By the forces that set off that motion, the phonons' mean energy is 15 meV, and so the Huang–Rhys factor is 25. That makes the band 0.18 eV wide at half its height in the cold, and 0.33 eV at 300 K. The two states' parabolas cross 1.0 eV up, which is the classical barrier to capture without light. Any error in HSE06's gap passes into these energies. This capture is at the level (+1/0), 1.62 eV above the valence-band top and 0.67 eV below the conduction-band bottom. That isn't among the levels above, since the state at a charge of +1 misses being stable by 0.10 eV where it comes nearest. In that state, with one unpaired electron and 57% of the atoms' spin on four As, two Ge and one Se, it has 4 Se at 2.44 to 2.58 Å.", "These further numbers aren't settled. States at a charge of −1 and −2 aren't counted, since a rearrangement reached the far half of the cell before the hybrid's own relaxation. If they are counted, then by HSE06's own states, at +2, +1, 0, −1 and −2, the metastable (−1/−2) lies 0.38 eV below the conduction-band bottom, (0/−2) lies 0.32 eV below the conduction-band bottom and the uncounted state at a charge of −1 misses being stable by 0.06 eV."], "on DD-RSH-CAM": ["The defect's levels aren't settled, since at a charge of −1 and −2 a rearrangement reached the far half of the cell. Started from the same rearrangement, the perfect supercell gains nothing that matters in PBEsol, so the rearrangement is the defect's own, and reaches too far for this cell. The study goes on without counting those runs of the defect, so none of the numbers below is settled. That leaves no calculated state at a charge of −1, though one there may be stable. It may lie far lower, so any formation energy below may be far too high, and any charge beyond those that were calculated is a guess.", "Our DFT code then relaxed the perfect cell and six of the defect's structures in DD-RSH-CAM, on the same lattice but without dispersion forces. The perfect cell's atoms moved by up to 0.02 Å, which gained 0.03 eV, and the defect's structures were given the same moves beforehand. The valence-band top and the gap of 2.46 eV are DD-RSH-CAM's by our DFT code for the crystal's own cell, whose atoms were relaxed likewise, but on a k-mesh and with its symmetry kept. That widened the gap by 0.01 eV. DD-RSH-CAM's share of exact exchange falls from 100% at short range to 12% at long range, which is the inverse of the crystal's electronic permittivity, and is half way between at 0.4 Å.", "At each structure's end our DFT code searched for a lower electronic state, with the net spin free. The atoms were held in that search, so it can miss a state that is lower only once they have moved. For the states that count it found none more than 0.03 eV lower.", "As the Fermi level rises through the gap, the defect's charge goes from +2 to 0, then −2. (+2/0) lies 1.80 eV above the valence-band top and 0.66 eV below the conduction-band bottom. It takes more than one electron at once, but there the charge +1 lies 0.10 eV higher, so near that a negative U isn't shown. (0/−2) isn't settled: at a charge of −1, a state that holds its hole may be missing. Whatever that state's energy, the charges 0 and −2 cross 2.35 eV above the valence-band top and 0.12 eV below the conduction-band bottom. The charge of 0 may not be stable at all, since the state at a charge of −1 may lie lower.", "Counting from the valence-band top, the study from r²SCAN+rVV10's energies, in HSE06's gap of 2.3 eV, has (+2/0) at 1.63 eV; (0/−2) unsettled at 2.13 eV. That puts (+2/0) 0.64 eV below HSE06's conduction-band bottom.", "At a charge of +2, it has 4 Se at 2.46 to 2.56 Å. At a charge of 0, it has 4 Se at 2.47 to 2.62 Å. At a charge of −2, it has 1 Se at 2.57 Å, 3 As at 2.58 to 2.87 Å and 1 Ge at 2.98 Å.", "The defect's own relaxation in DD-RSH-CAM gained 0.03 eV at +2, 0.04 eV at +1, 0.03 eV at 0 and 0.05 eV at −2.", "At a charge of 0 the defect can capture a hole from the valence-band top, which frees 1.70 eV. Its luminescence isn't settled, since its levels aren't, so these numbers are only for information. The atoms then move, by 6.5 amu^½ Å in mass-weighted distance, and give 0.36 eV to phonons, so the emission peaks at 1.34 eV. Of that relaxation, 0.03 eV is the correction for the cell's size, mostly for the ions' polarisation beyond it. The motion and its forces are only those within the cell. By the forces that set off that motion, the phonons' mean energy is 15 meV, and so the Huang–Rhys factor is 24. That makes the band 0.17 eV wide at half its height in the cold, and 0.33 eV at 300 K. The two states' parabolas cross 1.2 eV up, which is the classical barrier to capture without light. Any error in DD-RSH-CAM's gap passes into these energies. This capture is at the level (+1/0), 1.70 eV above the valence-band top and 0.76 eV below the conduction-band bottom. That isn't among the levels above, since the state at a charge of +1 misses being stable by 0.10 eV where it comes nearest. In that state, with one unpaired electron and 56% of the atoms' spin on four As, two Ge and one Se, it has 4 Se at 2.47 to 2.59 Å.", "These further numbers aren't settled. States at a charge of −1 and −2 aren't counted, since a rearrangement reached the far half of the cell before the hybrid's own relaxation. If they are counted, then by DD-RSH-CAM's own states, at +2, +1, 0, −1 and −2, the metastable (−1/−2) lies 0.45 eV below the conduction-band bottom, (0/−2) lies 0.40 eV below the conduction-band bottom and the uncounted state at a charge of −1 misses being stable by 0.05 eV."]}, "run_times": ["HSE06 single point, with a search for lower states, in our DFT code (48 atoms): 204 s on 8 vCPUs (AMD EPYC).", "HSE06 relaxation, with a search for lower states, in our DFT code (48 atoms): 183 s on 8 vCPUs (AMD EPYC).", "HSE06 band edges of the host in our DFT code (24 atoms): 22 s on 16 vCPUs (AMD EPYC).", "HSE06 relaxation of the host's own cell in our DFT code (24 atoms): 262 s on 8 vCPUs (Intel Xeon).", "HSE06 band edges of the host in our DFT code (24 atoms): 145 s on 8 vCPUs (Intel Xeon).", "HSE06 relaxation, with a search for lower states, in our DFT code, 6 runs (49 atoms): 12 to 27 s each on one H200.", "DD-RSH-CAM single point, with a search for lower states, in our DFT code (48 atoms): 278 s on 8 vCPUs (AMD EPYC).", "DD-RSH-CAM relaxation, with a search for lower states, in our DFT code (48 atoms): 293 s on 8 vCPUs (AMD EPYC).", "DD-RSH-CAM band edges of the host in our DFT code (24 atoms): 45 s on 16 vCPUs (AMD EPYC).", "DD-RSH-CAM relaxation of the host's own cell in our DFT code (24 atoms): 362 s on 8 vCPUs (Intel Xeon).", "DD-RSH-CAM band edges of the host in our DFT code (24 atoms): 157 s on 8 vCPUs (Intel Xeon).", "DD-RSH-CAM relaxation, with a search for lower states, in our DFT code, 6 runs (49 atoms): 18 to 31 s each on one H200.", "HSE06 single point, with a search for lower states, in our DFT code (49 atoms): 29 s on one H200.", "DD-RSH-CAM single point, with a search for lower states, in our DFT code (49 atoms): 17 s on one H200."]}